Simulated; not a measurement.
{"series": "A free film of a compound in the phase rutile (P4₂/mnm) with (110) faces, 4 layers of cations thick, in a 2×1 cell, at its crystal's own lattice, with 1 × (O replaced by 2 Cl) on each face of the cell", "what_changes": "the compound", "about": "These values are gathered from the members' own records, and the series may have further members that aren't given here. A pair of members is compared in the methods that have both. The methods disagree on it if two put it in opposite orders, each by more than any stated margin, and it's otherwise too close to tell if one is within that margin. Signs are counted likewise. A percentage is null where the mean size is within the margin. Agreement between methods doesn't show that they're right.", "quantities": [{"quantity": "the mean surface energy of its two faces, against free HCl and H2O at 0 K, in J/m²", "methods_and_checks": ["Single points, in VASP unless another code is named, on r²SCAN+rVV10 structures that the learned potential PET-MAD searched, at 0 K with static nuclei. One-shot HSE06 is HSE06's energy and levels on r²SCAN+rVV10's orbitals, without self-consistency. It hasn't been checked against measurements. A search with twice the effort, from another seed, found a lower form, by over 0.02 J/m², in 3 of 34 films with an ending or moved ions that keep their phase. The largest gain was 0.09 J/m², or 8% of their mean surface energy. The records give the forms so found, but a film with no such start may have missed as much."], "members": [{"member": "TiO2", "r²SCAN+rVV10": 0.458, "r²SCAN": 0.324, "PBEsol": 0.256, "LDA": 0.376, "one-shot HSE06": 0.245, "HSE06": 0.254}, {"member": "SnO2", "r²SCAN+rVV10": 0.633, "r²SCAN": 0.511, "PBEsol": 0.4, "LDA": 0.493, "one-shot HSE06": 0.444}, {"member": "GeO2", "r²SCAN+rVV10": 0.83, "r²SCAN": 0.681, "PBEsol": 0.538, "LDA": 0.673, "one-shot HSE06": 0.6}], "agreement": {"margin": 0.02, "all methods": {"on_each_member's_sign": {"agree": 3, "disagree": 0}, "on_each_pair's_order": {"agree": 3, "disagree": 0}}, "r²SCAN against r²SCAN+rVV10": {"on_each_member's_sign": {"agree": 3, "disagree": 0}, "on_each_pair's_order": {"agree": 3, "disagree": 0}, "mean_difference": -0.135, "mean_absolute_difference_as_percent_of_the_mean_size": 21.1, "mean_absolute_difference_in_changes_between_members_as_percent_of_their_mean_size": 7.3}, "PBEsol against r²SCAN+rVV10": {"on_each_member's_sign": {"agree": 3, "disagree": 0}, "on_each_pair's_order": {"agree": 3, "disagree": 0}, "mean_difference": -0.242, "mean_absolute_difference_as_percent_of_the_mean_size": 37.8, "mean_absolute_difference_in_changes_between_members_as_percent_of_their_mean_size": 24.2}, "LDA against r²SCAN+rVV10": {"on_each_member's_sign": {"agree": 3, "disagree": 0}, "on_each_pair's_order": {"agree": 3, "disagree": 0}, "mean_difference": -0.126, "mean_absolute_difference_as_percent_of_the_mean_size": 19.7, "mean_absolute_difference_in_changes_between_members_as_percent_of_their_mean_size": 20.2}, "one-shot HSE06 against r²SCAN+rVV10": {"on_each_member's_sign": {"agree": 3, "disagree": 0}, "on_each_pair's_order": {"agree": 3, "disagree": 0}, "mean_difference": -0.211, "mean_absolute_difference_as_percent_of_the_mean_size": 32.9, "mean_absolute_difference_in_changes_between_members_as_percent_of_their_mean_size": 11.0}}}, {"quantity": "the film's energy over the compound's usual crystal, against free HCl and H2O at 0 K, in meV per cation", "methods_and_checks": ["Single points, in VASP unless another code is named, on r²SCAN+rVV10 structures that the learned potential PET-MAD searched, at 0 K with static nuclei. One-shot HSE06 is HSE06's energy and levels on r²SCAN+rVV10's orbitals, without self-consistency. It hasn't been checked against measurements. A search with twice the effort, from another seed, found a lower form, by over 0.02 J/m², in 3 of 34 films with an ending or moved ions that keep their phase. The largest gain was 0.09 J/m², or 8% of their mean surface energy. The records give the forms so found, but a film with no such start may have missed as much."], "members": [{"member": "TiO2", "r²SCAN+rVV10": 136.7, "r²SCAN": 96.8, "PBEsol": 76.4, "LDA": 112.4, "one-shot HSE06": 73.1, "HSE06": 75.8}, {"member": "SnO2", "r²SCAN+rVV10": 212.2, "r²SCAN": 171.4, "PBEsol": 134.1, "LDA": 165.2, "one-shot HSE06": 149.0}, {"member": "GeO2", "r²SCAN+rVV10": 231.9, "r²SCAN": 190.2, "PBEsol": 150.4, "LDA": 188.1, "one-shot HSE06": 167.5}], "agreement": {"margin": 3.0, "all methods": {"on_each_member's_sign": {"agree": 3, "disagree": 0}, "on_each_pair's_order": {"agree": 3, "disagree": 0}}, "r²SCAN against r²SCAN+rVV10": {"on_each_member's_sign": {"agree": 3, "disagree": 0}, "on_each_pair's_order": {"agree": 3, "disagree": 0}, "mean_difference": -40.8, "mean_absolute_difference_as_percent_of_the_mean_size": 21.1, "mean_absolute_difference_in_changes_between_members_as_percent_of_their_mean_size": 1.9}, "PBEsol against r²SCAN+rVV10": {"on_each_member's_sign": {"agree": 3, "disagree": 0}, "on_each_pair's_order": {"agree": 3, "disagree": 0}, "mean_difference": -73.3, "mean_absolute_difference_as_percent_of_the_mean_size": 37.9, "mean_absolute_difference_in_changes_between_members_as_percent_of_their_mean_size": 22.3}, "LDA against r²SCAN+rVV10": {"on_each_member's_sign": {"agree": 3, "disagree": 0}, "on_each_pair's_order": {"agree": 3, "disagree": 0}, "mean_difference": -38.4, "mean_absolute_difference_as_percent_of_the_mean_size": 19.8, "mean_absolute_difference_in_changes_between_members_as_percent_of_their_mean_size": 23.8}, "one-shot HSE06 against r²SCAN+rVV10": {"on_each_member's_sign": {"agree": 3, "disagree": 0}, "on_each_pair's_order": {"agree": 3, "disagree": 0}, "mean_difference": -63.7, "mean_absolute_difference_as_percent_of_the_mean_size": 32.9, "mean_absolute_difference_in_changes_between_members_as_percent_of_their_mean_size": 1.3}}}, {"quantity": "the film's gap, in eV", "methods_and_checks": ["Single points, in VASP unless another code is named, on r²SCAN+rVV10 structures that the learned potential PET-MAD searched, at 0 K with static nuclei. One-shot HSE06 is HSE06's energy and levels on r²SCAN+rVV10's orbitals, without self-consistency. The crystals' ionisation energies in HSE06, one-shot or self-consistent, against 9 from photoemission on oxides and GaN: 7% off on average (our mark is 10%), and 3 are too large in size; the changes between them are 71% off (mark 50%), and 24 of 27 go the right way. This missed our marks. A search with twice the effort, from another seed, found a lower form, by over 0.02 J/m², in 3 of 34 films with an ending or moved ions that keep their phase. The largest gain was 0.09 J/m², or 8% of their mean surface energy. The records give the forms so found, but a film with no such start may have missed as much. One-shot gaps are wider than self-consistent ones by 10% in TiO2, 32% in CeO2, and within 5% of them in our other compounds that had both."], "members": [{"member": "TiO2", "r²SCAN+rVV10": 2.42, "one-shot HSE06": 4.03, "HSE06": 3.59}, {"member": "SnO2", "r²SCAN+rVV10": 1.53, "one-shot HSE06": 2.49}, {"member": "GeO2", "r²SCAN+rVV10": 2.37, "one-shot HSE06": 3.44}], "agreement": {"margin": 0.05, "all methods": {"on_each_member's_sign": {"agree": 3, "disagree": 0}, "on_each_pair's_order": {"agree": 2, "disagree": 0, "too_close_to_tell": 1}}, "one-shot HSE06 against r²SCAN+rVV10": {"on_each_member's_sign": {"agree": 3, "disagree": 0}, "on_each_pair's_order": {"agree": 2, "disagree": 0, "too_close_to_tell": 1}, "mean_difference": 1.21, "mean_absolute_difference_as_percent_of_the_mean_size": 57.6, "mean_absolute_difference_in_changes_between_members_as_percent_of_their_mean_size": 73.0}}}, {"quantity": "the crystal's ionisation energy through the film's faces, as their mean, in eV", "methods_and_checks": ["Single points, in VASP unless another code is named, on r²SCAN+rVV10 structures that the learned potential PET-MAD searched, at 0 K with static nuclei. One-shot HSE06 is HSE06's energy and levels on r²SCAN+rVV10's orbitals, without self-consistency. The crystals' ionisation energies in HSE06, one-shot or self-consistent, against 9 from photoemission on oxides and GaN: 7% off on average (our mark is 10%), and 3 are too large in size; the changes between them are 71% off (mark 50%), and 24 of 27 go the right way. This missed our marks. A search with twice the effort, from another seed, found a lower form, by over 0.02 J/m², in 3 of 34 films with an ending or moved ions that keep their phase. The largest gain was 0.09 J/m², or 8% of their mean surface energy. The records give the forms so found, but a film with no such start may have missed as much. One-shot gaps are wider than self-consistent ones by 10% in TiO2, 32% in CeO2, and within 5% of them in our other compounds that had both."], "members": [{"member": "TiO2", "r²SCAN+rVV10": 8.12, "one-shot HSE06": 8.8, "HSE06": 8.86}, {"member": "SnO2", "r²SCAN+rVV10": 8.67, "one-shot HSE06": 9.53}, {"member": "GeO2", "r²SCAN+rVV10": 8.44, "one-shot HSE06": 9.33}], "agreement": {"margin": 0.05, "all methods": {"on_each_member's_sign": {"agree": 3, "disagree": 0}, "on_each_pair's_order": {"agree": 3, "disagree": 0}}, "one-shot HSE06 against r²SCAN+rVV10": {"on_each_member's_sign": {"agree": 3, "disagree": 0}, "on_each_pair's_order": {"agree": 3, "disagree": 0}, "mean_difference": 0.81, "mean_absolute_difference_as_percent_of_the_mean_size": 9.6, "mean_absolute_difference_in_changes_between_members_as_percent_of_their_mean_size": 38.2}}}, {"quantity": "the energy of the change from the bare film, against free HCl and H2O at 0 K, in eV for each (O replaced by 2 Cl)", "methods_and_checks": ["Single points, in VASP unless another code is named, on r²SCAN+rVV10 structures that the learned potential PET-MAD searched, at 0 K with static nuclei. One-shot HSE06 is HSE06's energy and levels on r²SCAN+rVV10's orbitals, without self-consistency. It hasn't been checked against measurements. A search with twice the effort, from another seed, found a lower form, by over 0.02 J/m², in 3 of 34 films with an ending or moved ions that keep their phase. The largest gain was 0.09 J/m², or 8% of their mean surface energy. The records give the forms so found, but a film with no such start may have missed as much."], "members": [{"member": "TiO2", "r²SCAN+rVV10": -0.897, "r²SCAN": -0.652, "PBEsol": -0.639, "LDA": -0.941, "one-shot HSE06": -0.52, "HSE06": -0.534}, {"member": "SnO2", "r²SCAN+rVV10": -2.369, "r²SCAN": -2.127, "PBEsol": -1.976, "LDA": -2.289, "one-shot HSE06": -2.068}, {"member": "GeO2", "r²SCAN+rVV10": -1.325, "r²SCAN": -1.065, "PBEsol": -1.03, "LDA": -1.347, "one-shot HSE06": -0.955}], "agreement": {"margin": 0.03, "all methods": {"on_each_member's_sign": {"agree": 3, "disagree": 0}, "on_each_pair's_order": {"agree": 3, "disagree": 0}}, "r²SCAN against r²SCAN+rVV10": {"on_each_member's_sign": {"agree": 3, "disagree": 0}, "on_each_pair's_order": {"agree": 3, "disagree": 0}, "mean_difference": 0.249, "mean_absolute_difference_as_percent_of_the_mean_size": 16.3, "mean_absolute_difference_in_changes_between_members_as_percent_of_their_mean_size": 1.2}, "PBEsol against r²SCAN+rVV10": {"on_each_member's_sign": {"agree": 3, "disagree": 0}, "on_each_pair's_order": {"agree": 3, "disagree": 0}, "mean_difference": 0.315, "mean_absolute_difference_as_percent_of_the_mean_size": 20.6, "mean_absolute_difference_in_changes_between_members_as_percent_of_their_mean_size": 9.2}, "LDA against r²SCAN+rVV10": {"on_each_member's_sign": {"agree": 3, "disagree": 0}, "on_each_pair's_order": {"agree": 3, "disagree": 0}, "mean_difference": 0.00467, "mean_absolute_difference_as_percent_of_the_mean_size": 3.2, "mean_absolute_difference_in_changes_between_members_as_percent_of_their_mean_size": 8.4}, "one-shot HSE06 against r²SCAN+rVV10": {"on_each_member's_sign": {"agree": 3, "disagree": 0}, "on_each_pair's_order": {"agree": 3, "disagree": 0}, "mean_difference": 0.349, "mean_absolute_difference_as_percent_of_the_mean_size": 22.8, "mean_absolute_difference_in_changes_between_members_as_percent_of_their_mean_size": 5.2}}}, {"quantity": "the mean surface stress, in N/m", "methods_and_checks": ["Single points, in VASP unless another code is named, on r²SCAN+rVV10 structures that the learned potential PET-MAD searched, at 0 K with static nuclei. One-shot HSE06 is HSE06's energy and levels on r²SCAN+rVV10's orbitals, without self-consistency. It hasn't been checked against measurements. A search with twice the effort, from another seed, found a lower form, by over 0.02 J/m², in 3 of 34 films with an ending or moved ions that keep their phase. The largest gain was 0.09 J/m², or 8% of their mean surface energy. The records give the forms so found, but a film with no such start may have missed as much."], "members": [{"member": "TiO2", "r²SCAN+rVV10": 0.55}, {"member": "SnO2", "r²SCAN+rVV10": -0.36}, {"member": "GeO2", "r²SCAN+rVV10": -0.25}]}]}